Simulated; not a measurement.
{"formula": "CaZnSiO4·H2O", "space_group": "Cc", "property": "electric field gradients and quadrupole couplings", "method": {"name": "r²SCAN", "program": "dft", "known_error": "In our tests on 74 crystals, 83 quadrupole couplings of various elements lay typically 10% from the measured ones, and within 25% four times in five, though small ones can be far off."}, "notes": ["The gradients are for atoms at rest. Vzz is the tensor's principal value of largest size. A coupling is the size of eQVzz/h, for the isotope's tabulated quadrupole moment Q (Stone, IAEA, INDC(NDS)-0833, 2021). A site's number counts its element's sites in the structure's order.", "Our tests had no ²H. Where water or a CH₃, NH₃ or NH₄ group turns, a measured coupling is an average, and can be far smaller.", "The remaining notes are on the crystal's structure and ground state.", "The gap in r²SCAN is typically 20 to 30% too narrow, by our tests."], "caution": "Some of these results are doubtful; see the notes after them.", "structure": {"cell": {"a": 5.111, "b": 15.859, "c": 5.413, "beta": 103.27}, "sites": [["Ca", "4a", 0, 0.0726, 0], ["Zn", "4a", 0.1545, 0.2495, 0.3603], ["H", "4a", 0.2994, 0.0826, 0.5793], ["H", "4a", 0.4717, 0.0125, 0.7533], ["Si", "4a", 0.1647, 0.3619, 0.8788], ["O", "4a", 0.2563, 0.4547, 0.8063], ["O", "4a", 0.2809, 0.3405, 0.1774], ["O", "4a", 0.293, 0.0418, 0.7153], ["O", "4a", 0.2911, 0.2927, 0.7068], ["O", "4a", 0.3365, 0.1438, 0.3112]], "relaxed_in": "r²SCAN", "starting_structure": "a measured one from the Crystallography Open Database"}, "values": {"sites": {"Ca": {"Vzz_1e21_V_per_m2": -1.66, "asymmetry": 0.83, "isotope": "43Ca", "quadrupole_coupling_size_MHz": 1.64, "highest_NQR_line_MHz": 0.326}, "Zn": {"Vzz_1e21_V_per_m2": -3.59, "asymmetry": 0.43, "Vzz_axis": "at 44° to its shortest bond (to O)", "isotope": "67Zn", "quadrupole_coupling_size_MHz": 10.6, "highest_NQR_line_MHz": 3.07}, "H1": {"Vzz_1e21_V_per_m2": 3.16, "asymmetry": 0.13, "isotope": "2H", "quadrupole_coupling_size_MHz": 0.219, "highest_NQR_line_MHz": 0.171}, "H2": {"Vzz_1e21_V_per_m2": 2.58, "asymmetry": 0.14, "isotope": "2H", "quadrupole_coupling_size_MHz": 0.179, "highest_NQR_line_MHz": 0.14}, "Si": {"Vzz_1e21_V_per_m2": 1.44, "asymmetry": 0.95}, "O1": {"Vzz_1e21_V_per_m2": 4.2, "asymmetry": 0.54, "isotope": "17O", "quadrupole_coupling_size_MHz": 2.6, "highest_NQR_line_MHz": 0.743}, "O2": {"Vzz_1e21_V_per_m2": 5.54, "asymmetry": 0.65, "isotope": "17O", "quadrupole_coupling_size_MHz": 3.43, "highest_NQR_line_MHz": 0.961}, "O3": {"Vzz_1e21_V_per_m2": -11.9, "asymmetry": 0.84, "isotope": "17O", "quadrupole_coupling_size_MHz": 7.38, "highest_NQR_line_MHz": 2.0}, "O4": {"Vzz_1e21_V_per_m2": -6.62, "asymmetry": 0.44, "isotope": "17O", "quadrupole_coupling_size_MHz": 4.1, "highest_NQR_line_MHz": 1.19}, "O5": {"Vzz_1e21_V_per_m2": 4.43, "asymmetry": 0.49, "isotope": "17O", "quadrupole_coupling_size_MHz": 2.74, "highest_NQR_line_MHz": 0.788}}}, "ground_state": {"method": "r²SCAN", "program": "dft", "energy_above_hull_meV_per_atom": 0, "magnetic_order": "none"}, "notes_on_the_results": {"notes": ["Where the asymmetry is near 1, Vzz's sign and axis say little."]}, "run_times": {"this_property": ["r²SCAN single point with electric field gradients (20 atoms, 216 k-points): 12 s on 16 vCPUs (AMD EPYC)."]}}